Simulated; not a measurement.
{"formula": "ZrV(PO4)2", "space_group": "C2/m", "property": "band gap", "method": {"name": "HSE06, without phonons or spin–orbit coupling", "program": "dft", "known_error": "In our tests on seven magnetic oxides of Ti or V, HSE06's gap was 0.9 to 2.2 eV wider than the measured one."}, "notes": ["Whether the gap is direct is judged in the zone of the magnetic cell, which is twice as large as the crystal's primitive cell and folds its bands.", "HSE06 can hold up moments and open a false gap in a compound that is really a metal, as many with one d electron or a mixed valence are.", "The remaining notes are on the crystal's structure and ground state.", "r²SCAN+U can choose the wrong magnetic order, or give one to a crystal that really has none."], "values": {"band_gap_eV": 2.39, "gap_type": "indirect", "least_direct_gap_eV": 2.46, "sizes_of_the_largest_moments_within_atomic_spheres_μB": {"V": 2.23}}, "structure": {"cell": {"a": 8.161, "b": 5.363, "c": 6.537, "beta": 90.92}, "sites": [["Zr", "2a", 0, 0, 0], ["V", "2c", 0, 0, 0.5], ["P", "4i", 0.3502, 0, 0.7421], ["O", "4i", 0.2441, 0, 0.9347], ["O", "4i", 0.2528, 0, 0.5479], ["O", "8j", 0.0369, 0.2635, 0.2411]], "relaxed_in": "r²SCAN+U (U = 1 eV on V)", "starting_structure": "a calculated one from the Alexandria database"}, "ground_state": {"method": "r²SCAN+U", "program": "dft", "energy_above_hull_meV_per_atom": 44, "band_gap_eV": 1.42, "magnetic_order": "antiferromagnetic"}, "run_times": {"this_property": ["HSE06 single point with band energies (24 atoms, 32 k-points, bands at 4 k-points, spin-polarised): 1.8 min on 16 vCPUs (AMD EPYC)."]}}